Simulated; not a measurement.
{"formula": "AgGeF5", "space_group": "C2/c", "property": "electronic permittivity and Born charges", "method": {"name": "HSE06 perturbation theory, with the ions held, on the structure from r²SCAN", "program": "dft", "known_error": "In our tests of HSE06 on 19 crystals without moments, the electronic permittivity was typically 2% from the measured one, and at worst 35% too low."}, "notes": ["The indices and the reflectance, at normal incidence, hold well below the gap and above the vibrations, and the polarisability is by Clausius and Mossotti's relation. A single permittivity is a mean over directions, and the single index and the reflectance follow from the mean electronic permittivity. The principal indices are listed lowest first, and the birefringence is their spread.", "Tensors have x along a and y in the plane of a and b, and a Born tensor is that of the atom at its site's listed position, with a row for each direction of the field. An element's sites are numbered in the structure's order.", "The remaining notes are on the crystal's structure and ground state.", "r²SCAN puts Cu's and Ag's filled d levels too high, so such a compound's gap is typically 1 to 2 eV too narrow, and can close."], "caution": "Some of these results are doubtful; see the notes after them.", "values": {"electronic_permittivity": 2.2, "refractive_index": 1.48, "principal_refractive_indices": [1.477, 1.485, 1.488], "birefringence": 0.011, "reflectance_below_the_gap": 0.038, "electronic_polarisability_Å3_per_formula_unit": 6.77, "electronic_permittivity_tensor": [[2.19, 0, 0.02], [0, 2.2, 0], [0.02, 0, 2.2]], "born_charges_e": [{"site": "Ag", "mean": 1.37, "tensor": [[1.39, 0, 0.07], [0, 1.38, 0], [0.09, 0, 1.34]]}, {"site": "Ge", "mean": 3.83, "tensor": [[3.62, -0.24, -0.21], [0.12, 3.77, 0.15], [-0.26, 0.12, 4.11]]}, {"site": "F1", "mean": -1.23, "tensor": [[-0.84, 0, 0.61], [0, -0.8, 0], [0.61, 0, -2.05]]}, {"site": "F2", "mean": -1.02, "tensor": [[-0.75, -0.13, 0.09], [-0.14, -1.45, 0.04], [0.1, 0.06, -0.88]]}, {"site": "F3", "mean": -0.96, "tensor": [[-1.34, -0.14, -0.33], [-0.08, -0.73, -0.04], [-0.32, -0.06, -0.82]]}]}, "structure": {"cell": {"a": 8.725, "b": 6.574, "c": 7.499, "beta": 112.76}, "sites": [["Ag", "4e", 0, 0.478, 0.25], ["Ge", "4a", 0, 0, 0], ["F", "4e", 0, 0.05, 0.25], ["F", "8f", 0.0641, 0.2564, 0.9979], ["F", "8f", 0.2082, 0.0794, 0.6059]], "relaxed_in": "r²SCAN", "starting_structure": "a calculated one from the Alexandria database"}, "ground_state": {"method": "r²SCAN", "program": "dft", "energy_above_hull_meV_per_atom": 18, "magnetic_order": "none"}, "notes_on_the_results": {"notes": ["The structure's stability wasn't tested in HSE06. In r²SCAN a vibration at Γ is imaginary, at 37i cm⁻¹.", "The remaining notes are on the crystal's structure and ground state.", "The crystal lies 18 meV per atom above another structure of this formula, one from Alexandria in space group C2/c too but with its atoms arranged differently."]}, "run_times": {"this_property": ["HSE06 single point (14 atoms, 30 k-points): 32 s on 16 vCPUs (Intel Xeon).", "HSE06 DFPT permittivity and Born charges with their ground state (14 atoms, 30 k-points, further k-points of its own for the field's response): 90 s on 16 vCPUs (Intel Xeon).", "Together these used 33 vCPU-minutes."]}}